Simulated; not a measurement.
{"step": "HCOOH* → COOH* + H*", "covered_by": "PF3*, 3 in the cell, or 2.9 a nm²", "face": "Ir(111)", "about": "Part of a network of reactions for the thermal atomic layer deposition of Ir on itself. The slab was cut from the crystal at rev-vdW-DF2's lattice (a = 3.859 Å), and is 11.1 Å thick, with its lowest 67% of atoms held. In rev-vdW-DF2's tests of this slab with Cl, CO and an adatom, a finer k-mesh than the energies' moved an energy of adsorption by up to 0.02 eV (1.0%), a wider cell (where the site was the same) by 0.05 eV (2.3%), and more held layers by 0.06 eV (2.9%), where the percentages are of those energies' mean size.", "method": "Plane-wave PAW DFT in our DFT code. rev-vdW-DF2 made the structures and vibrations, from starts that learned potentials proposed, and r²SCAN+rVV10, optB88-vdW and RPBE are single points on those structures. optB88-vdW is close kin to rev-vdW-DF2, so their agreement shows little. RPBE has no dispersion, so it binds large fragments too weakly, to the slab and to each other. A star marks what is adsorbed. Energies are electronic, with no zero-point energy unless they say so. PET-MAD ran with D3 dispersion. The slab is Ir96, with its lowest 64 atoms held, in a cell of 1.03 nm² by 27.5 Å, with a dipole correction. Its k-mesh is 2×2 shifted for structures and 3×3 shifted for energies, which are extrapolated from a Gaussian smearing of 0.2 eV. Each energy had a search for lower electronic states. rev-vdW-DF2's also tested for a magnet, and the other methods have spin only where it found one. In a bond or a structure the slab's atoms are marked (s) and the layer's (l), and z is from the slab's highest atom under the layer alone. Atoms count as bonded within 1.22 times the sum of their covalent radii plus 0.1 Å, and hollows of different stacking aren't told apart. Wavenumbers are with the slab held still, so by the reduced mass the stretch of a bond to one of its atoms is too low, by up to about half where that atom is much the lighter. The layer is held still too, so the stretch of a heavy atom's bond to one of its light atoms can be several times too low. The layer's copies are spectators, and whatever the equation names is added to them. Every structure has that same count, which stay whole on the slab but are arranged anew, and its energy is taken against the layer alone, as its own search arranged it, which needn't be the lowest way. What is added can squeeze the spectators into the rest of a small cell, which can cost more than on a wide face at this coverage. Only a metal atom that is added, bare or in a complex, may bond to spectators, and not if one of its ligands is their like. Any other bond to one counts as another species, and so as another step. Whether such a layer would form, or last at a process's temperature, isn't tested here. Each reactant and product is at its lowest found, in a cell of its own with the whole layer.", "the_layer_alone_in_rev-vdW-DF2": {"copies_by_their_bonds": {"P to 1 Ir": 3}}, "search": "The learned potential PET-MAD began 18 scans and 40 guesses with the bonds half made, tried tops in 80 further arrangements of the spectators, and refined the lowest. DFT tried 3 of its lowest paths, and a lower one may exist. Moves between sites, of the spectators too, are taken to be faster than the step.", "known_errors": ["Against 15 barriers of small molecules on Ru, Rh, Ir and NiAl, derived from measurements (three are those of functionals that match molecular beams, one of them RPBE), the mean absolute error was 0.41 eV (46% of the mean size) in rev-vdW-DF2, 0.50 (55%) in r²SCAN+rVV10, 0.35 (39%) in optB88-vdW and 0.16 (18%) in RPBE. On average rev-vdW-DF2 put the 7 from the gas 0.56 eV (77%) too low, the 5 splittings on the surface 0.29 eV (31%) too low and the 3 recombinations 0.28 eV (22%) too high. In rev-vdW-DF2, 29 differences between them of over 0.2 eV (0.87 on average) were 58% off, and 86% had the right sign. So rev-vdW-DF2 missed our pass mark (0.2 eV and 25%, with differences under 50% off and 85% right in sign). RPBE met it. Trends between faces are barely tested. No measured case had a halogen, a precursor or a large ligand, or was on Mo or a silicide.", "That check is of clean faces. Among spectators only two values were checked, water's binding among O on Ru and CO's barrier to burning among O on Rh (with 0.44 of a layer, against the measured 0.5), and the mean absolute error was 0.18 eV (20% of the mean size) in rev-vdW-DF2, 0.33 (37%) in r²SCAN+rVV10, 0.18 (21%) in optB88-vdW and 0.27 (30%) in RPBE. These are too few for a pass.", "A lower arrangement may exist. A fragment that is no step's reactant has seldom had such a start.", "Of 161 random states and tops on covered faces, a search twice as long from another seed found one lower by over 0.1 eV for 29 (18%), by 1.12 eV at most, and only a higher one for 25. It found one for 1 of the 2 that had none.", "In 14 random cases with no spin in the narrower cells, VASP's r²SCAN+rVV10 gave the saddles' heights over their two ends within 0.008 eV of this program's on average (1.0% of their mean size), and 0.04 eV at worst."], "outcome": "The top is a saddle that was converged on DFT's forces, with a negative curvature along its mode. DFT relaxations from its two sides gave the structures before and after it. Those could stop at 0.05 eV/Å, so either may be a shelf and no true minimum.", "top_above_the_reactants_eV": {"covered": {"rev-vdW-DF2": 0.61, "r²SCAN+rVV10": 0.6, "optB88-vdW": 0.66, "RPBE": 0.74, "range": "0.14 eV, 21% of their mean size (0.06 eV without RPBE)"}, "clean": {"rev-vdW-DF2": 0.65, "r²SCAN+rVV10": 0.65, "optB88-vdW": 0.7, "RPBE": 0.82}}, "top_above_the_free_molecule_eV": {"covered": {"rev-vdW-DF2": -0.15, "r²SCAN+rVV10": -0.36, "optB88-vdW": -0.16, "RPBE": 0.77, "range": "1.13 eV, 314% of their mean size (0.21 eV without RPBE)", "signs": "differ, but only by RPBE's"}, "clean": {"rev-vdW-DF2": -0.09, "r²SCAN+rVV10": -0.31, "optB88-vdW": -0.05, "RPBE": 0.76}}, "top_above_the_products_eV": {"covered": {"rev-vdW-DF2": 1.33, "r²SCAN+rVV10": 1.46, "optB88-vdW": 1.34, "RPBE": 1.38, "range": "0.13 eV, 9% of their mean size (0.13 eV without RPBE)"}, "clean": {"rev-vdW-DF2": 1.35, "r²SCAN+rVV10": 1.52, "optB88-vdW": 1.34, "RPBE": 1.37}}, "reaction_energy_eV": {"covered": {"rev-vdW-DF2": -0.72, "r²SCAN+rVV10": -0.86, "optB88-vdW": -0.68, "RPBE": -0.63, "range": "0.23 eV, 32% of their mean size (0.18 eV without RPBE)", "signs": "agree"}, "clean": {"rev-vdW-DF2": -0.7, "r²SCAN+rVV10": -0.87, "optB88-vdW": -0.64, "RPBE": -0.56}}, "rise_of_the_top_from_the_clean_face_eV": {"rev-vdW-DF2": -0.05, "r²SCAN+rVV10": -0.05, "optB88-vdW": -0.1, "RPBE": 0.01, "range": "0.11 eV, of values near zero (0.05 eV without RPBE)", "signs": "too near zero to tell"}, "rates": {"about": "By transition-state theory, at kT/h over the highest in free energy of the top and the two sides, with no tunnelling, diffusion or count of equivalent paths. Where two fragments meet, a constant is per site, and is to be multiplied by both coverages. The adsorbate's atoms vibrate harmonically on a rigid slab, with imaginary modes and those under 50 cm⁻¹ raised to that, which understates the entropy of what is loosely bound. They leave out the layer's own vibrations and the entropy of its arrangements.", "°C": [200, 300, 400], "forward": {"rev-vdW-DF2_zero_point_change_to_the_top_eV": -0.08, "rev-vdW-DF2_prefactor_over_the_top_at_300_°C_per_s": "1.9e+12", "log10_rate_constant_per_s": {"rev-vdW-DF2": [6.6, 7.6, 8.3], "r²SCAN+rVV10": [6.7, 7.7, 8.4], "optB88-vdW": [6.1, 7.2, 8.0], "RPBE": [5.2, 6.4, 7.3], "range": [1.5, 1.3, 1.1], "range_without_RPBE": [0.6, 0.5, 0.4]}}, "backward": {"rev-vdW-DF2_zero_point_change_to_the_top_eV": 0.0, "rev-vdW-DF2_prefactor_over_the_top_at_300_°C_per_s": "5.8e+12", "log10_rate_constant_per_s": {"rev-vdW-DF2": [-1.5, 1.0, 2.8], "r²SCAN+rVV10": [-2.9, -0.1, 1.8], "optB88-vdW": [-1.5, 1.0, 2.8], "RPBE": [-1.9, 0.7, 2.5], "range": [1.4, 1.1, 1.0], "range_without_RPBE": [1.4, 1.1, 1.0]}}, "from_the_gas": {"about": "Of an ideal gas that is trapped at every collision, and then either leaves or takes this step, on 15 sites a nm². It assumes a free way to where the path begins, which may be a ready hole in the layer, so the real chance may be orders of magnitude lower.", "collisions_per_site_and_s_at_10_Pa": [12000.0, 11000.0, 10000.0], "log10_chance_per_collision_if_the_way_in_is_free": {"rev-vdW-DF2": [-2.6, -2.8, -2.9], "r²SCAN+rVV10": [-0.5, -1.0, -1.4], "optB88-vdW": [-2.4, -2.7, -2.9], "RPBE": [-12.3, -10.8, -9.8], "range": [11.8, 9.8, 8.4], "range_without_RPBE": [2.1, 1.8, 1.5]}}}, "in_rev-vdW-DF2": {"apart": {"HCOOH*": "O to 1 Ir", "H*": "H to 1 Ir", "COOH*": "O to 1 Ir; C to 1 Ir"}, "along_the_path": {"before": {"eV_against_the_top_on_the_structures_mesh": -0.18, "parting_C2–H3_Å": 1.11, "bonded": "O to 1 Ir; C to 1 Ir"}, "top": {"eV_against_the_top_on_the_structures_mesh": 0.0, "parting_C2–H3_Å": 1.19, "bonded": "O to 1 Ir; C to 1 Ir; H to 1 Ir"}, "after": {"eV_against_the_top_on_the_structures_mesh": -1.07, "parting_C2–H3_Å": 2.61, "bonded": "O to 1 Ir; C to 1 Ir; H to 3 Ir"}}, "at_the_top": {"bonds_to_the_slab_Å": {"O1–Ir(s)": [2.14], "C2–Ir(s)": [2.16], "H3–Ir(s)": [1.96]}, "own_bonds_Å": {"O1–C2": 1.29, "C2–H3": 1.19, "C2–O4": 1.35, "O4–H5": 0.98}, "bader_charge_e": -0.2, "bader_charges_e": {"O1": -1.04, "C2": 1.22, "H3": 0.09, "O4": -1.05, "H5": 0.59}, "work_function_eV": {"the_layer_alone": 5.55, "with_it": 5.25}, "wavenumbers_cm-1": "353i 90 125 174 226 307 490 623 763 1028 1091 1261 1349 2088 3555", "to_the_nearest_spectators_Å": ["H5–F(l) 2.23", "O1–P(l) 3.39", "O1–F(l) 3.78"], "structure_Å": "O1 0.00 0.00 1.88; C2 -1.29 -0.12 1.88; H3 -1.97 0.84 1.72; O4 -1.86 -0.92 2.81; H5 -1.16 -1.50 3.18; Ir(s) 0.56 0.15 -0.18; Ir(s) -2.14 0.10 -0.08; F(l) 0.00 -3.39 2.95; P(l) 3.37 0.13 2.15; F(l) -0.03 3.63 2.93"}}, "doubts": ["The barrier to getting through the layer from the gas has no estimate here, and may be what limits this step."], "run_times": ["a search for a fragment's layers with the learned potential PET-MAD (128 atoms): 2,328 s on 16 vCPUs (AMD EPYC).", "anneals by molecular dynamics, and relaxations with a learned potential, and not DFT (108 atoms): 124 s on one shared H100.", "relaxations with a learned potential, and not DFT (108 atoms): 2 s on one shared H100.", "rev-vdW-DF2 relaxation of a slab in our DFT code, 5 runs (108 atoms): 72 to 197 s each on 16 vCPUs (AMD EPYC, Intel Xeon).", "rev-vdW-DF2 single point on a slab in our DFT code, with a search for lower electronic states, 3 runs (108 to 113 atoms): 36 to 1,182 s each on 16 vCPUs (AMD EPYC, Intel Xeon).", "a search for a fragment's poses with the learned potential PET-MAD (101 atoms): 772 s on 16 vCPUs (AMD EPYC).", "a search for a step's saddles with the learned potential PET-MAD, 2 runs (101 to 113 atoms): 1,424 to 3,162 s each on 16 vCPUs (AMD EPYC).", "a search for a fragment's poses among spectators with the learned potential PET-MAD (113 atoms): 489 s on 16 vCPUs (AMD EPYC).", "rev-vdW-DF2 search for a saddle and its ends in our DFT code, with the learned potential PET-MAD choosing the steps (113 atoms): 1,491 s on 16 vCPUs (AMD EPYC).", "r²SCAN+rVV10 single point on a slab in our DFT code, with a search for lower electronic states, 2 runs (108 to 113 atoms): 253 to 283 s each on 16 vCPUs (AMD EPYC).", "optB88-vdW single point on a slab in our DFT code, with a search for lower electronic states, 2 runs (108 to 113 atoms): 64 to 276 s each on 16 vCPUs (AMD EPYC, Intel Xeon).", "RPBE single point on a slab in our DFT code, with a search for lower electronic states, 2 runs (108 to 113 atoms): 71 to 140 s each on 16 vCPUs (AMD EPYC, Intel Xeon).", "rev-vdW-DF2 force constants of an adsorbate by finite differences in our DFT code (113 atoms): 681 s on 16 vCPUs (AMD EPYC)."]}